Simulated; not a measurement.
{"formula": "BaAu2GeS4", "space_group": "I222", "property": "Mössbauer parameters", "of": {"nucleus": "197Au"}, "method": {"name": "r²SCAN+rVV10", "program": "dft", "known_error": "Those of linear gold(I) were 11 to 38% too small, and those of square-planar gold(III) up to 1.9 mm/s off, most of all where the measured one is near zero."}, "notes": ["Spin–orbit coupling is left out, which can move the gradients at and beside Au. In our tests it moved some heavy elements' by next to nothing, and Bi's in Bi₂Se₃ by over half."], "caution": "The crystal's structure or ground state is in some doubt; see the notes after the results.", "values": {"sites": {"Au": {"isomer_shift_mm_per_s": null, "quadrupole_splitting_mm_per_s": -4.82, "Vzz_1e21_V_per_m2": -45.4, "asymmetry": 0.02, "Vzz_axis": "towards a neighbouring S"}}}, "structure": {"cell": {"a": 6.365, "b": 7.697, "c": 8.048}, "sites": [["Ba", "2a", 0, 0, 0], ["Au", "4j", 0, 0.5, 0.1805], ["Ge", "2c", 0, 0, 0.5], ["S", "8k", 0.1976, 0.1696, 0.6636]], "relaxed_in": "r²SCAN+rVV10", "starting_structure": "a calculated one, made by putting other elements into a structure from the Materials Project or the Crystallography Open Database and relaxing it with the learned potential PET-OMat"}, "ground_state": {"method": "r²SCAN+rVV10", "program": "dft", "energy_above_hull_meV_per_atom": 16, "magnetic_order": "none"}, "notes_on_the_results": {"notes": ["The parameters are for atoms at rest. Velocities are for the γ ray of 77.3 keV. The splitting has the sign of eQVzz, for the ground level's tabulated quadrupole moment Q of +547 mb (Stone, IAEA, INDC(NDS)-0833, 2021).", "At Au the isomer shift comes out as +1.68 mm/s.", "By Löwdin's projections in the DFT code, Au's d orbitals hold 9.69 electrons, and dxy + dx²−y² − (dxz + dyz)/2 − dz² is +0.21, with z along the axis of Vzz. These counts move charge from anions to cations, so they compare only between sites with like neighbours, and to about 0.03 electron. A positive imbalance makes Vzz more positive, but uneven p orbitals, which aren't counted, often outweigh it.", "The isomer shift is against a source in Pt, from the density at the nucleus by a straight line that is fitted to the measured shifts of 12 sites. It misses those by nearly a fifth of their range, so the shift isn't given as a value.", "The remaining notes are on the crystal's structure and ground state.", "The crystal lies 16 meV per atom above another structure of this formula, one built by analogy with a form of BaAu₂SnS₄, in space group C222_1.", "At its size, the gap in r²SCAN+rVV10 is typically 20 to 40% too narrow, by our tests, and can be under half the real one."]}, "run_times": {"this_property": ["r²SCAN+rVV10 single point with electric field gradients (8 atoms, 192 k-points): 33 s on 4 vCPUs (Intel Xeon).", "r²SCAN+rVV10 single point (8 atoms, 192 k-points): 21 s on 4 vCPUs (AMD EPYC).", "Together these used 3.6 vCPU-minutes."]}}